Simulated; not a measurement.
{"step": "CHCCCHCHC* → CCHCHCCC* + H*", "face": "IrAl(110)", "about": "Part of a network of reactions for the thermal atomic layer deposition of IrAl on itself. The slab was cut from the crystal at rev-vdW-DF2's lattice (a = 3.006 Å), and is 6.5 Å thick, with its lowest 50% of atoms held and Al and Ir outermost. In rev-vdW-DF2 it had the lowest surface energy, by only 1 to 3%, of 8 endings of 5 low-index faces that aren't polar, each in its smallest cell, at chemical potentials midway between those of the film's equilibria with its two neighbouring solids. In rev-vdW-DF2's tests of this slab with Cl, CO and an adatom, a finer k-mesh than the energies' moved an energy of adsorption by up to 0.04 eV (2.2%), a wider cell (where the site was the same) by 0.02 eV (1.0%), and more held layers by 0.08 eV (4.1%), where the percentages are of those energies' mean size.", "method": "Plane-wave PAW DFT in our DFT code. rev-vdW-DF2 made the structures and vibrations, from starts that learned potentials proposed, and r²SCAN+rVV10, optB88-vdW and RPBE are single points on those structures. optB88-vdW is close kin to rev-vdW-DF2, so their agreement shows little, and RPBE has no dispersion, so it binds large fragments too weakly. A star marks what is adsorbed. Each fragment is alone in its cell on a clean face, where a film that grows is crowded and rough. Energies are electronic, with no zero-point energy unless they say so. The slab is Al32Ir32, with its lowest 32 atoms held, in a cell of 1.02 nm² by 22.5 Å, with a dipole correction. Its k-mesh is 2×2 shifted for structures and 3×3 for energies, which are extrapolated from a Gaussian smearing of 0.2 eV. Each energy had a search for lower electronic states. rev-vdW-DF2's also tested for a magnet, and the other methods have spin only where it found one. Wavenumbers are with the slab held still, so by the reduced mass the stretch of a bond to one of its atoms is too low, by up to about half where that atom is much the lighter. Reactants and products are each at their lowest found, and apart, from runs that aren't among those timed here. Atoms count as bonded within 1.22 times the sum of their covalent radii plus 0.1 Å, and hollows of different stacking aren't told apart.", "search": "The learned potential PET-MAD began 18 scans and 40 guesses with the bonds half made, and refined the lowest, which it also tried at 24 other places. Another learned potential climbed from 32 copies of the lowest tops. DFT tried 4 of the lowest paths, and a lower one may exist. Moves between sites and conformers are taken to be faster than the step. One calculator jumped between all these structures, which is the likely cause of any warning on its trajectory's energy.", "known_errors": ["Against 15 barriers of small molecules on Ru, Rh, Ir and NiAl, derived from measurements (three are those of functionals that match molecular beams, one of them RPBE), the mean absolute error was 0.41 eV (46% of the mean size) in rev-vdW-DF2, 0.50 (55%) in r²SCAN+rVV10, 0.35 (39%) in optB88-vdW and 0.16 (18%) in RPBE. On average rev-vdW-DF2 put the 7 from the gas 0.56 eV (77%) too low, the 5 splittings on the surface 0.29 eV (31%) too low and the 3 recombinations 0.28 eV (22%) too high. In rev-vdW-DF2, 29 differences between them of over 0.2 eV (0.87 on average) were 58% off, and 86% had the right sign. So rev-vdW-DF2 missed our pass mark (0.2 eV and 25%, with differences under 50% off and 85% right in sign). RPBE met it. Trends between faces are barely tested. No measured case had a halogen, a precursor or a large ligand, or was on Mo or a silicide.", "A random 162 steps were searched again on PET-MAD alone, about three times as hard and from another seed. In rev-vdW-DF2 its top was over 0.1 eV lower (about 14% of a typical barrier) in 24, and that much higher in 11. Only 10 of the lower ones were converged saddles that lead to the products, and those were at most 0.5 eV lower.", "As a test of the program alone, VASP made r²SCAN+rVV10 single points on the same structures for 1099 steps of smaller fragments without spin. Its barriers differed from our DFT code's by a mean 0.004 eV (0.6% of their mean size), and by at most 0.03."], "outcome": "The top is a saddle that was converged on DFT's forces, with a negative curvature along its mode. DFT relaxations from its two sides gave the structures before and after it. Those could stop at 0.05 eV/Å, so either may be a shelf and no true minimum.", "top_above_the_reactants_eV": {"rev-vdW-DF2": 0.9, "r²SCAN+rVV10": 0.91, "optB88-vdW": 0.9, "RPBE": 0.95, "range": "0.05 eV, 5% of their mean size (0.01 eV without RPBE)"}, "reaction_energy_eV": {"rev-vdW-DF2": -0.11, "r²SCAN+rVV10": -0.14, "optB88-vdW": -0.14, "RPBE": -0.06, "range": "0.08 eV, 71% of their mean size (0.03 eV without RPBE)", "signs": "agree"}, "rates": {"about": "By transition-state theory, at kT/h over the highest in free energy of the top and the two sides, with no tunnelling, diffusion or count of equivalent paths. Where two fragments meet, a constant is per site, and is to be multiplied by both coverages. The adsorbate's atoms vibrate harmonically on a rigid slab, with imaginary modes and those under 50 cm⁻¹ raised to that, which understates the entropy of what is loosely bound.", "°C": [200, 300, 400], "forward": {"rev-vdW-DF2_zero_point_change_to_the_top_eV": -0.13, "rev-vdW-DF2_prefactor_over_the_top_at_300_°C_per_s": "1.2e+13", "log10_rate_constant_per_s": {"rev-vdW-DF2": [4.8, 6.3, 7.4], "r²SCAN+rVV10": [4.7, 6.2, 7.3], "optB88-vdW": [4.8, 6.3, 7.4], "RPBE": [4.3, 5.9, 7.0], "range": [0.5, 0.4, 0.4], "range_without_RPBE": [0.1, 0.1, 0.1]}}, "backward": {"rev-vdW-DF2_zero_point_change_to_the_top_eV": -0.03, "rev-vdW-DF2_prefactor_over_the_top_at_300_°C_per_s": "4.5e+12", "log10_rate_constant_per_s": {"rev-vdW-DF2": [2.2, 4.1, 5.4], "r²SCAN+rVV10": [1.8, 3.7, 5.0], "optB88-vdW": [1.8, 3.7, 5.1], "RPBE": [2.2, 4.0, 5.3], "range": [0.4, 0.4, 0.4], "range_without_RPBE": [0.4, 0.4, 0.4]}}}, "in_rev-vdW-DF2": {"apart": {"CHCCCHCHC*": "C to 2 Al and 2 Ir; C to 1 Ir; C to 2 Al and 1 Ir (×2)", "CCHCHCCC*": "C to 2 Al and 1 Ir; C to 2 Al; C to 1 Ir; C to 2 Al and 2 Ir", "H*": "H to 1 Ir"}, "along_the_path": {"before": {"eV_against_the_top_on_the_structures_mesh": -0.91, "parting_C8–H9_Å": 1.1, "bonded": "C to 2 Al and 2 Ir; C to 1 Ir; C to 2 Al and 1 Ir (×2)"}, "top": {"eV_against_the_top_on_the_structures_mesh": 0.0, "parting_C8–H9_Å": 1.45, "bonded": "C to 2 Al and 2 Ir; C to 1 Ir; C to 2 Al and 1 Ir; H to 1 Ir"}, "after": {"eV_against_the_top_on_the_structures_mesh": -0.67, "parting_C8–H9_Å": 2.5, "bonded": "C to 2 Al and 2 Ir; C to 1 Ir; C to 2 Al; C to 2 Al and 1 Ir; H to 1 Ir"}}, "at_the_top": {"bonds_to_the_slab_Å": {"C1–Al(s)": [2.05, 2.05], "C1–Ir(s)": [2.25, 2.28], "C6–Ir(s)": [2.07], "C8–Ir(s)": [1.99], "C8–Al(s)": [2.31, 2.31], "H9–Ir(s)": [1.7]}, "own_bonds_Å": {"C1–C2": 1.41, "C2–H3": 1.09, "C2–C4": 1.41, "C4–H5": 1.09, "C4–C6": 1.39, "C6–C7": 1.4, "C7–C8": 1.27}, "bader_charge_e": -1.93, "bader_charges_e": {"C1": -1.08, "C2": -0.0, "H3": 0.05, "C4": 0.01, "H5": 0.04, "C6": -0.1, "C7": -0.29, "C8": -0.64, "H9": 0.09}, "work_function_eV": {"clean": 5.22, "with_it": 4.57}, "d_band_centre_of_the_bonded_atoms_when_clean_eV": -1.69, "largest_move_of_a_slab_atom_Å": 0.26, "wavenumbers_cm-1": "987i 98 172 221 293 345 363 379 398 419 457 480 545 565 731 780 898 979 1092 1161 1266 1365 1469 1766 1864 3052 3074", "structure_Å": "C1 0.00 0.00 1.00; C2 0.22 -0.16 2.38; H3 -0.45 0.32 3.10; C4 1.32 -0.93 2.81; H5 1.52 -1.08 3.87; C6 2.12 -1.50 1.83; C7 3.26 -2.30 1.91; C8 4.19 -2.96 1.34; H9 5.35 -3.79 1.61; Al(s) 1.04 1.41 -0.06; Al(s) -0.98 -1.45 -0.06; Ir(s) 1.59 -1.12 -0.14; Ir(s) -1.59 1.12 -0.19; Al(s) 2.54 -3.73 -0.09; Al(s) 4.37 -1.15 -0.09; Ir(s) 5.32 -3.76 -0.09"}}, "run_times": ["a search for a fragment's poses with the learned potential PET-MAD (73 atoms): 395 s on 16 vCPUs (AMD EPYC).", "a search for a step's saddles with the learned potential PET-MAD (73 atoms): 333 s on 16 vCPUs (AMD EPYC).", "rev-vdW-DF2 search for a saddle and its ends in our DFT code, with the learned potential PET-MAD choosing the steps, 2 runs (73 atoms): 276 to 606 s each on 16 vCPUs (AMD EPYC, Intel Xeon).", "rev-vdW-DF2 relaxation of a slab in our DFT code (64 atoms): 18 s on 16 vCPUs (AMD EPYC).", "rev-vdW-DF2 single point on a slab in our DFT code, with a search for lower electronic states, 3 runs (64 to 73 atoms): 18 to 243 s each on 16 vCPUs (AMD EPYC, Intel Xeon).", "r²SCAN+rVV10 single point on a slab in our DFT code, with a search for lower electronic states, 2 runs (64 to 73 atoms): 67 to 132 s each on 16 vCPUs (AMD EPYC).", "optB88-vdW single point on a slab in our DFT code, with a search for lower electronic states, 2 runs (64 to 73 atoms): 24 to 73 s each on 16 vCPUs (AMD EPYC, Intel Xeon).", "RPBE single point on a slab in our DFT code, with a search for lower electronic states, 2 runs (64 to 73 atoms): 18 to 39 s each on 16 vCPUs (AMD EPYC, Intel Xeon).", "searches for saddles and their ends with a learned potential, and not DFT (73 atoms): 17 s on one shared H100.", "rev-vdW-DF2 force constants of an adsorbate by finite differences in our DFT code, 2 runs (73 atoms): 198 to 386 s each on 16 vCPUs (AMD EPYC, Intel Xeon)."]}